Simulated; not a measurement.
{"formula": "Cs2(OH)F", "space_group": "P2_1/m", "property": "spin–orbit splittings at the band edges", "method": {"name": "r²SCAN with spin–orbit coupling", "program": "dft", "known_error": "In our tests on 11 semiconductors with no atom heavier than tellurium, r²SCAN's split-off energies were typically 5% under the measured ones (in Carrier and Wei, arXiv:cond-mat/0403409), while its gaps are usually too narrow, and its spin splittings have had only one test against measurement (Sakano et al., arXiv:1205.3005)."}, "notes": ["The bands, and so the gap, were made self-consistent with spin–orbit coupling, with no atom moved.", "The crystal has an inversion, which with time reversal keeps every level twofold, so no band's spins are split.", "Coordinates of k are in the reciprocal axes of the conventional cell.", "The remaining notes are on the crystal's structure and ground state.", "The gap in r²SCAN is typically 20 to 30% too narrow, by our tests."], "values": {"r²SCAN_gap_without_the_coupling_eV": 4.48, "r²SCAN_gap_with_the_coupling_eV": 4.47, "valence_top_at": "zone-boundary point k = (0, 0.5, 0)", "conduction_bottom_at": "Γ", "valence_spin_splitting_meV": 0, "valence_spin_splitting_coefficient_α_eV_Å": 0, "conduction_spin_splitting_meV": 0, "conduction_spin_splitting_coefficient_α_eV_Å": 0}, "structure": {"cell": {"a": 6.242, "b": 4.409, "c": 8.566, "beta": 97.91}, "sites": [["Cs", "2e", 0.2321, 0.25, 0.4075], ["Cs", "2e", 0.2272, 0.25, 0.8974], ["O", "2e", 0.763, 0.25, 0.8478], ["H", "2e", 0.6227, 0.25, 0.7856], ["F", "2e", 0.7295, 0.25, 0.3556]], "relaxed_in": "r²SCAN", "starting_structure": "a calculated one from the Open Quantum Materials Database"}, "ground_state": {"method": "r²SCAN", "program": "dft", "energy_above_hull_meV_per_atom": 35, "magnetic_order": "none"}, "notes_on_the_results": {"notes": ["Without the coupling, neither edge is a threefold level that lies clear of the other bands, so no split-off energy is given."]}, "run_times": {"this_property": ["r²SCAN+SOC single point with band energies (10 atoms, 50 k-points, with a search for the band edges over many further k-points): 24 s on 16 vCPUs (Intel Xeon)."]}}